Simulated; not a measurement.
{"material": "amorphous Si₇₉Ti₁₃Al₈ oxide", "nominal_atomic_percent": {"Al": 2.7, "O": 66.22, "Si": 26.69, "Ti": 4.39}, "how_its_cells_were_made": "The learned potential PET-MAD-S 1.6 cooled 6 melts of about 100 atoms (starting temperature 4100 to 4300 K) at 89 to 94 K/ps, with its pressure corrected to DFT's, to 45% of their starting temperature, and then to 300 K in a few ps. VASP, in r²SCAN+rVV10 without spin, then relaxed each glass's atoms and volume at 0 K. Springs kept the hot anions from pairing. So fast a quench leaves more disorder than a real glass has, and the composition may really crystallise or unmix.", "cell": "Number 4 of 6. One cell's values scatter about the glass's.", "atoms_in_the_cell": {"Al": 2, "O": 65, "Si": 26, "Ti": 5}, "structure": {"method": "A learned potential's quench, last relaxed in r²SCAN+rVV10 by our DFT code.", "cubic_cell_side_angstrom": 11.407, "positions_angstrom": {"Al": [[4.06, 0.24, 7.91], [9.92, 5.53, 9.32]], "O": [[0.76, 6.79, 1.59], [5.21, 1.37, 6.82], [2.37, 2.01, 2.61], [4.39, 0.56, 9.6], [0.44, 10.37, 7.85], [9.13, 3.97, 9.44], [2.99, 8.23, 1.27], [5.97, 4.52, 0.91], [5.2, 9.31, 2.31], [6.69, 3.04, 10.11], [8.67, 6.61, 8.91], [11.35, 4.34, 1.25], [1.02, 3.52, 9.66], [3.7, 8.89, 4.47], [6.64, 6.14, 7.19], [8.67, 4.07, 0.91], [6.25, 7.99, 4.3], [8.11, 8.27, 6.98], [10.11, 2.4, 2.46], [1.54, 10.06, 5.46], [3.01, 0.63, 0.62], [9.09, 10.2, 5.18], [2.1, 8.36, 7.46], [2.63, 10.86, 3.11], [2.42, 5.11, 8.61], [3.91, 4.01, 3.36], [4.29, 7.11, 7.14], [1.98, 5.35, 11.31], [5.33, 5.78, 9.83], [2.38, 0.76, 7.77], [11.11, 8.38, 6.36], [9.23, 11.08, 2.62], [4.99, 4.2, 7.2], [2.75, 2.45, 5.13], [4.22, 9.92, 7.54], [11.12, 5.34, 8.07], [10.29, 1.01, 4.61], [1.08, 3.38, 6.96], [1.39, 8.53, 3.34], [3.01, 6.43, 3.11], [9.16, 7.5, 4.34], [5.66, 10.52, 4.69], [8.76, 1.43, 9.4], [9.96, 11.2, 11.16], [10.79, 6.02, 10.77], [6.43, 2.94, 5.35], [0.6, 0.26, 1.72], [7.32, 2.85, 7.7], [7.65, 0.87, 4.37], [2.18, 4.98, 5.13], [5.38, 7.72, 0.18], [4.33, 10.03, 11.32], [0.32, 3.26, 4.44], [7.2, 3.53, 2.96], [3.87, 8.04, 9.45], [3.7, 3.55, 10.49], [2.05, 10.8, 9.97], [10.3, 2.13, 0.08], [6.47, 8.01, 9.09], [7.6, 6.09, 2.25], [4.77, 1.51, 3.7], [7.46, 5.31, 4.89], [9.11, 3.35, 4.77], [0.04, 1.01, 9.27], [4.74, 5.71, 5.11]], "Si": [[10.34, 2.54, 4.13], [2.03, 7.45, 2.31], [5.2, 9.15, 3.92], [1.56, 3.51, 5.46], [2.29, 9.62, 4.11], [5.14, 5.82, 6.7], [1.27, 0.08, 8.7], [3.46, 5.34, 4.19], [2.38, 4.37, 10.09], [7.49, 7.24, 8.08], [3.47, 11.23, 10.69], [7.58, 3.76, 4.5], [3.48, 2.49, 3.68], [4.47, 8.82, 0.94], [0.96, 4.39, 8.22], [10.1, 3.39, 1.11], [9.04, 0.04, 4.2], [0.97, 9.29, 6.79], [5.92, 2.91, 6.93], [5.27, 7.41, 9.99], [10.13, 1.08, 10.16], [2.19, 0.54, 1.99], [7.34, 4.58, 1.73], [3.66, 8.43, 7.87], [0.48, 5.68, 0.44], [8.02, 2.89, 9.18]], "Ti": [[5.4, 4.18, 10.64], [7.57, 6.81, 3.91], [10.29, 0.47, 1.4], [5.91, 0.84, 4.91], [9.42, 8.55, 5.79]]}}, "density": {"method": "The volume that VASP's r²SCAN+rVV10 gave after the learned potential's quench.", "known_error": "It was 4% from the measured density (root mean square) in 45 oxide glasses and dense films.", "g_per_cm3": 2.31}, "thermal_conductivity": {"method": "Calculated by the harmonic theory of Allen and Feldman, in r²SCAN+rVV10 without spin, by our plane-wave PAW DFT code. That relaxed the cell's atoms again at its volume, to 0.003 eV/Å, and found its force constants by perturbation theory, at 500 eV and Γ. They were interpolated to 4×4×4 wavevectors, with the long-ranged forces of the Born charges. A mode's diffusivity sums its couplings to the others by the heat flux, and we gave that sum's delta function a Gaussian's standard deviation of 1.5 meV, which is four spacings of the lower half of the modes. The modes have Bose–Einstein statistics, and the structure is frozen at every temperature. Anharmonicity, the long free paths of sound waves, any electrons' heat and a film's interfaces are left out.", "known_error": "It usually reads low, and it failed its check on films. For about 55 bulk oxide glasses at room temperature, it gave a median 0.8 of the measured value, and 0.65 to 1.1 for eight in ten. About a quarter of those were measured as diffusivities, which we multiplied by our own heat capacities. For 19 oxide and nitride films the median was 0.8 too, but that range was 0.5 to 1.6, and it predicted the changes between one laboratory's films no better than assuming none. In–Zn and In–Ga–Zn oxides read 0.45 to 0.75, and no oxide of Hf or Zr could be checked. Other temperatures are nearly unchecked, and the cold values can be much lower still, as Si₃N₄'s was at 100 K.", "at_300_k_w_per_m_k": 0.877, "along_x_y_and_z_at_300_k_w_per_m_k": [0.878, 0.829, 0.924], "by_temperature_w_per_m_k": {"100 K": 0.456, "150 K": 0.621, "200 K": 0.734, "250 K": 0.815, "300 K": 0.877, "400 K": 0.963, "500 K": 1.02, "600 K": 1.05}}, "dielectric_response": {"method": "Perturbation theory in r²SCAN+rVV10 by our DFT code, on a shifted 2×2×2 mesh, with the ions' part from the harmonic modes at Γ. One soft mode can dominate that part in a cell.", "known_error": "These weren't themselves checked against measurements. In 356 oxide cells both constants were a median 2% above those of a method in VASP, whose static constant erred by about 25% against measured oxides. That one was 1.6 to 1.8 times too high for five of nine films with much La or Zr, and only 0.4 to 0.6 of the four highest measured constants, those of Nb₂O₅, SrTa₂O₆, LaLuO₃ and a bismuth borate.", "electronic_dielectric_constant": 2.37, "static_dielectric_constant": 4.45, "mean_born_charges_e": {"Al": 2.69, "O": -1.7, "Si": 3.32, "Ti": 3.76}}, "run_times": ["r²SCAN+rVV10 relaxation, perturbation theory with a field and Allen–Feldman sums in our DFT code (98 atoms): 438 s on 16 vCPUs (AMD EPYC)."]}